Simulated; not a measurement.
{"formula": "Co2MnGe", "space_group": "Fm-3m", "property": "the formation energy and the cohesive energy", "method": {"name": "the RPA on formation and cohesion, starting from the crystal as relaxed in r²SCAN", "program": "VASP 6.6.1", "as_run": ["VASP calculated the energy by the RPA, with exact exchange, on r²SCAN's orbitals, for the structure that r²SCAN relaxed, and moved no atom."], "by_quantity": ["formation energy: RPA; from ferromagnetic hcp Co and α-Mn", "cohesive energy: RPA"], "in_general": "Exact exchange plus correlation in the random-phase approximation (RPA), on r²SCAN's orbitals, for the relaxed crystal, its elements and most free atoms, without vibrations. It takes metals and magnets. In our tests it missed 41 measured formation enthalpies by 0.05 eV per atom on average, and r²SCAN by 0.07. Twelve light insulators' cohesive energies were 0.1 to 0.4 eV per atom below the measurements in Goldzak et al. (2022). VASP gives the exchange and correlation energies. In a second check, our DFT code repeats them for the crystal and most elements, but no free atom. Our own scripts combine and extrapolate runs with several cutoffs, k-meshes, boxes and frozen cores.", "caveats": ["In our two tests on magnetic alloys the RPA was no surer than r²SCAN: both came within 0.02 eV per atom of CoPt's measured formation enthalpy, and bound FePt about 0.1 too strongly.", "The error is judged from the changes with the k-mesh and from tests against a second program. The cohesive energy's error also has an allowance for the free atoms, which is largest, and partly a guess, for an open d shell. Both errors leave out the RPA's own error.", "The RPA's orbitals, r²SCAN's and not PBEsol's, were chosen here partly because they matched measured energies and volumes slightly better, in tests that may have included this crystal."]}, "notes": ["VASP calculated the energy by the RPA, with exact exchange, on r²SCAN's orbitals, for the structure that r²SCAN relaxed, and moved no atom.", "In our two tests on magnetic alloys the RPA was no surer than r²SCAN: both came within 0.02 eV per atom of CoPt's measured formation enthalpy, and bound FePt about 0.1 too strongly.", "The energy of Co₂MnGe is raised by an estimated 0.02 eV per atom, in step with its pure elements' when their magnetism is taken from PBEsol's orbitals, which give truer moments.", "Each code has its own such shift, which cancels in a formation energy as far as the atoms keep their elements' moments.", "The exact exchange has a correction for the frozen outer core of Ge, from separate runs with and without those shells in the valence.", "The error is judged from the changes with the k-mesh and from tests against a second program. The cohesive energy's error also has an allowance for the free atoms, which is largest, and partly a guess, for an open d shell. Both errors leave out the RPA's own error. The calculations went as far as 125 k-points for Co₂MnGe, with reduced cutoffs on the finest mesh."], "values": {"formation_energy_by_the_RPA_in_eV_per_atom": "-0.22 (from ferromagnetic hcp Co and α-Mn)", "cohesive_energy_by_the_RPA_in_eV_per_atom": 3.91}, "structure": {"cell": {"a": 5.685}, "sites": [["Co", "8c", 0.25, 0.25, 0.25], ["Mn", "4a", 0, 0, 0], ["Ge", "4b", 0.5, 0.5, 0.5]], "relaxed_in": "r²SCAN", "starting_structure": "a calculated one from the Materials Project"}, "notes_on_the_results": {"notes": ["Formation energy by the RPA: −0.22 ± 0.06 eV per atom, from ferromagnetic hcp Co (space group P6_3/mmc), α-Mn (space group I-43m) and Ge (space group Fd-3m), whose energies were found beforehand. r²SCAN makes the moments of metallic Co too large, so the magnetic part of its energy is the RPA's on PBEsol's orbitals, which in VASP raises the metal's energy by 0.09 eV for each Co atom. That form of Mn is over our size limit for this set-up of the RPA, so its energy is taken as that of antiferromagnetic γ-Mn (space group I4/mmm), less the 64 meV per atom by which PBE puts that above it. r²SCAN makes the moments of metallic Mn too large, so the magnetic part of its energy is the RPA's on PBEsol's orbitals, which in VASP lowers the metal's energy by 0.03 eV for each Mn atom. Solid Co and Ge are as r²SCAN+rVV10 relaxed them, and Mn as PBE did.", "r²SCAN itself gives a formation energy of −0.272 eV per atom, from ferromagnetic fcc Co (space group Fm-3m, lower in r²SCAN than its usual form) and antiferromagnetic δ-Mn (space group Im-3m, lower in r²SCAN than its usual form). From the RPA's forms of the elements it would give about −0.31.", "Cohesive energy by the RPA: 3.91 ± 0.31 eV per atom, from free atoms, without zero-point motion. For comparison, it gives 4.2 ± 0.6 for ferromagnetic hcp Co, 2.46 for α-Mn and 3.87 for Ge, in eV per atom.", "r²SCAN itself gives a cohesive energy of 4.41 eV per atom. On the same structure as the RPA, exact exchange alone gives −3.9 eV per atom, so that without correlation the crystal wouldn't be bound.", "Co₂MnGe was run with spin, in the magnetic order that it was relaxed in, and r²SCAN's orbitals give it up to 3.2 μB on an atom."], "on_the_method": {"uncertainty_of_the_calculation": {"formation energy": "0.06 eV per atom", "cohesive energy": "0.31 eV per atom"}}}, "run_times": {"this_calculation": ["Choice of k-meshes: 2 s on 4 vCPUs (AMD EPYC).", "VASP, r²SCAN ground state, 2 runs (4 atoms, spin-polarised): 16 s (3×3×3 k-mesh) and 4.5 min (18×18×18 k-mesh) on 16 vCPUs (AMD EPYC).", "VASP, RPA@r²SCAN total energy with its ground state (4 atoms, 3×3×3 k-mesh, 460 eV cutoff, all bands, 307 eV response cutoff, spin-polarised): 6.0 min on 32 vCPUs (AMD EPYC).", "VASP, EXX@r²SCAN energy with its ground state, 2 runs (4 atoms, 3×3×3 k-mesh, spin-polarised): 43 to 56 s each on 16 vCPUs (AMD EPYC).", "VASP, RPA@r²SCAN total energy at reduced cutoffs with its ground state, 2 runs (4 atoms, 380 eV cutoff, bands to 220 eV, 150 eV response cutoff, spin-polarised): 1.7 min (3×3×3 k-mesh) and 7.0 min (4×4×4 k-mesh) on 16 vCPUs (AMD EPYC).", "VASP, RPA@r²SCAN total energy at reduced cutoffs with its ground state (4 atoms, 5×5×5 k-mesh, 380 eV cutoff, bands to 220 eV, 150 eV response cutoff, spin-polarised): 7.2 min on 32 vCPUs (AMD EPYC).", "Together these used 11 vCPU-hours."]}}